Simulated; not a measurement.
{"formula": "Sc2PtAu", "space_group": "P4/mmm", "property": "relaxed structure and formation energy", "method": {"name": "r²SCAN", "program": "dft", "known_error": "On alloys and other crystals with few anions or none in our tests, it missed measured formation enthalpies by 0.05 eV per atom and volumes by 1.5% on average. Its competing phases and elements may have used any of our builds. Put on one zero, their energies agreed within 0.13 meV per atom in nine of ten, but about one magnetic run in fifty ended in another state."}, "notes": ["A learned potential took the relaxation's first steps, and DFT finished it. No distortion of lower symmetry was looked for, except any that an order of spins or orbitals brings, so the crystal may be unstable against one.", "The values with spin–orbit coupling rest on a further run, with no atom moved. All the others leave it out.", "The hull is built from a list of measured and predicted phases of these elements, in the same method. Most of those were relaxed by a learned potential and then loosely by DFT, which in a few left the potential's cell as it was.", "In our tests the cohesive energies of 22 transition metals missed by 0.4 eV per atom on average, and a compound carries its elements' errors in proportion.", "The states at the Fermi level are averaged over about 0.1 eV.", "The formation energy is relative to hcp Sc (ferromagnetic in r²SCAN, unlike the real metal; the moments lower that metal by about 40 meV per Sc atom), fcc Pt and fcc Au."], "structure": {"cell": {"a": 3.322, "c": 6.719}, "sites": [["Sc", "2g", 0, 0, 0.2399], ["Pt", "1c", 0.5, 0.5, 0], ["Au", "1d", 0.5, 0.5, 0.5]], "relaxed_in": "r²SCAN", "before_relaxation": {"source": "a calculated one from the Alexandria database", "space_group": "P4/mmm", "cell": {"a": 3.326, "c": 6.818}, "sites": [["Sc", "2g", 0, 0, 0.2424], ["Pt", "1c", 0.5, 0.5, 0], ["Au", "1d", 0.5, 0.5, 0.5]]}}, "values": {"formation_energy_eV_per_atom": -1.08, "energy_above_hull_meV_per_atom": 10, "cohesive_energy_eV_per_atom": 5.37, "band_gap_eV": 0.0, "states_at_fermi_level_per_eV_per_atom": 0.59, "unenhanced_sommerfeld_coefficient_mJ_per_K2_per_mol_of_atoms": 1.4, "density_g_per_cm3": 10.79, "volume_Å3_per_atom": 18.54, "magnetic_order": "none", "formation_energy_with_spin_orbit_eV_per_atom": -1.085, "band_gap_with_spin_orbit_eV": 0.0, "states_at_fermi_level_with_spin_orbit_per_eV_per_atom": 0.55, "dimensions_of_bonding": 3, "is_polar": false, "nearest_neighbours_Å": {"Sc–Pt": 2.85, "Sc–Au": 2.93}, "neighbours": {"Sc": "4 Pt at 2.85 Å, 4 Au at 2.93 Å and 6 Sc (1 at 3.22, 4 at 3.32 and 1 at 3.50 Å)", "Pt": "8 Sc at 2.85 Å, 4 Pt at 3.32 Å and 2 Au at 3.36 Å", "Au": "8 Sc at 2.93 Å, 4 Au at 3.32 Å and 2 Pt at 3.36 Å"}, "lowest_mixture_of_other_formulas": [{"formula": "ScPt", "space_group": "Cmcm", "share_of_atoms": 0.5, "formation_energy_eV_per_atom": -1.32, "structure_is_from": "OQMD"}, {"formula": "ScAu", "space_group": "Cmcm", "share_of_atoms": 0.5, "formation_energy_eV_per_atom": -0.86, "structure_is_by_analogy": true}], "energy_above_that_mixture_meV_per_atom": 10}, "notes_on_the_results": {"notes": ["The ScPt in the mixture lies 15 meV per atom below a measured form, which is in space group Pm-3m (COD 1523662).", "The ScAu in the mixture lies 5 meV per atom below a measured form, which is in space group Pm-3m (COD 1510291).", "Another structure of this formula, one built by analogy with a form of Er₂PtAu, in space group Pmc2_1, lies 2 meV per atom below the crystal, which counts as a tie, and its volume is about 4% larger.", "The relaxed crystal is itself among the listed phases, one from Alexandria.", "No lower state came from starting with parallel or opposed spins."]}, "run_times": {"relaxation_and_ground_state": ["The learned potential PET-MAD, first guess at the structure, which DFT may not use (4 atoms): 16 s on 4 vCPUs (AMD EPYC).", "r²SCAN single point, 11 runs: from 7 s (4 atoms, 128 k-points, spin-polarised) to 26 s (8 atoms, 256 k-points, spin-polarised, light settings) on 4 vCPUs (AMD EPYC), summing to 2.1 min.", "r²SCAN relaxation (4 atoms, 486 k-points, 4 steps): 11 s on 4 vCPUs (AMD EPYC).", "r²SCAN relaxation (4 atoms, 2,744 k-points, 8 steps): 16 s on 16 vCPUs (AMD EPYC).", "r²SCAN single point with band energies (4 atoms, 576 k-points, bands at 270 k-points): 11 s on 4 vCPUs (AMD EPYC).", "r²SCAN single point with density of states (4 atoms, 1,728 k-points): 11 s on 4 vCPUs (AMD EPYC).", "r²SCAN+SOC single point with density of states (4 atoms, 1,728 k-points): 15 s on 16 vCPUs (AMD EPYC).", "Together these used 20 vCPU-minutes."]}}